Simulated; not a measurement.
{"formula": "Tl2ScF5", "space_group": "C2/c", "property": "Bader charges", "method": {"name": "r²SCAN, with Bader's analysis of the density", "program": "our DFT code", "known_error": "In our tests on over 100 crystals, our DFT code's and VASP's mean charges of an element differed by 0.01 e in the median, and by about 0.3 e at most, in perchlorates, where our DFT code's match a calculation with all the electrons."}, "notes": ["A Bader charge is not an oxidation state: in a salt it's usually smaller, and in an alloy it also counts how the atoms share the space.", "Our own script averages the atoms' charges, and gives any maximum of the density on a bond between two like atoms of a non-metal or metalloid to those atoms.", "The values leave out spin–orbit coupling.", "The remaining notes are on the crystal's structure and ground state.", "The gap of a halide in r²SCAN is typically 25 to 35% too narrow, by our tests.", "With spin–orbit coupling a gap in r²SCAN is usually too narrow, so it needn't be nearer the real one than the gap without."], "structure": {"cell": {"a": 13.694, "b": 6.258, "c": 7.9, "beta": 122.46}, "sites": [["Tl", "8f", 0.1633, 0.4931, 0.4847], ["Sc", "4a", 0, 0, 0], ["F", "4e", 0, 0.898, 0.25], ["F", "8f", 0.0508, 0.2912, 0.1198], ["F", "8f", 0.1639, 0.1016, 0.6255]], "relaxed_in": "r²SCAN", "starting_structure": "a calculated one from the Alexandria database"}, "values": {"mean_charges_e": {"Tl": 0.88, "Sc": 2.24, "F": -0.8}, "mean_basin_volumes_Å3": {"Tl": 28.9, "Sc": 8.2, "F": 15.4}}, "ground_state": {"method": "r²SCAN", "program": "our DFT code", "energy_above_hull_meV_per_atom": 0, "magnetic_order": "none"}, "run_times": {"this_property": ["Our DFT code, r²SCAN single point with Bader charges (16 atoms, 144 k-points): 9 s on 16 vCPUs (Intel Xeon)."]}}